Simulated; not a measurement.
{"formula": "Ga2S3", "space_group": "P6_122", "property": "relaxed structure and formation energy", "method": {"name": "r²SCAN", "program": "dft", "known_error": "On compounds other than oxides and halides in our tests, it missed measured formation enthalpies by 0.06 eV per atom and volumes by 1.6% on average. Its competing phases and elements may have used any of our builds. Put on one zero, their energies agreed within 0.13 meV per atom in nine of ten, but about one magnetic run in fifty ended in another state."}, "notes": ["A learned potential took the relaxation's first steps, and DFT finished it. No distortion of lower symmetry was looked for, except any that an order of spins or orbitals brings, so the crystal may be unstable against one.", "The hull is built from a list of measured and predicted phases of these elements, in the same method. Most of those were relaxed by a learned potential and then loosely by DFT, which in a few left the potential's cell as it was.", "A label such as S1 counts that element's sites, in the structure's order.", "The formation energy is relative to α-Ga and orthorhombic S₈.", "The gap in r²SCAN is typically 20 to 30% too narrow, by our tests."], "caution": "Some of these results are doubtful; see the notes after them.", "structure": {"cell": {"a": 6.423, "c": 18.436}, "sites": [["Ga", "12c", 0.0068, 0.3142, 0.0269], ["S", "6a", 0.6528, 0, 0], ["S", "12c", 0.0338, 0.3473, 0.1546]], "relaxed_in": "r²SCAN", "before_relaxation": {"source": "a guess, made by putting other elements into another crystal's structure, and relaxing or resizing it with learned potentials", "space_group": "P6_1", "cell": {"a": 6.515, "c": 17.611}, "sites": [["Ga", "6a", 0.0029, 0.3031, 0], ["Ga", "6a", 0.0081, 0.3462, 0.3676], ["S", "6a", 0.0086, 0.3438, 0.4993], ["S", "6a", 0.0399, 0.3575, 0.1511], ["S", "6a", 0.0489, 0.713, 0.3568]]}}, "values": {"formation_energy_eV_per_atom": -0.784, "energy_above_hull_meV_per_atom": 29, "cohesive_energy_eV_per_atom": 3.69, "band_gap_eV": 2.41, "gap_is_direct": true, "least_direct_gap_eV": 2.41, "density_g_per_cm3": 3.56, "volume_Å3_per_atom": 21.95, "magnetic_order": "none", "dimensions_of_bonding": 3, "is_polar": false, "nearest_neighbours_Å": {"Ga–S": 2.21}, "neighbours": {"Ga": "4 S at 2.21 to 2.36 Å [GaS₄ tetrahedron, angles 93 to 118°]", "S1": "2 Ga at 2.21 Å (110° apart)", "S2": "3 Ga (1 at 2.30, 1 at 2.33 and 1 at 2.36 Å)"}, "shortest_distances_of_other_pairs_Å": {"Ga–Ga": 3.2}, "lowest_mixture_of_other_formulas": [{"formula": "Ga7S10", "space_group": "R32", "share_of_atoms": 0.971, "formation_energy_eV_per_atom": -0.804, "structure_is_by_analogy": true}, {"formula": "S", "share_of_atoms": 0.029}], "energy_above_that_mixture_meV_per_atom": -3}, "measured": ["Measured on Ga2S3 (Cc): band gap 3.2 eV.", "Measured on Ga2S3 (monoclinic, Cc): band gap 3.05 eV (single crystal, 300 K, thermoreflectance).", "Measured on Ga2S3 (Cc): band gap 3.4 eV.", "Measured on Ga2S3 (Cc): cohesive energy 3.92 eV per atom (heats of formation).", "Measured on Ga2S3 (α): density 3.65 g/cm³.", "Measured on Ga2S3 (Cc): density 3.65 g/cm³ (298 K).", "Measured on Ga2S3 (Cc): formation enthalpy -122.8 kcal/mol (298 K).", "Measured on Ga2S3 (Cc): formation enthalpy -516.3 kJ/mol (298 K).", "Measured on Ga2S3 (α): optical gap 3.42 eV (77 K).", "Measured on Ga2S3 (Cc): volume 21.34 Å³/atom (294 K, diffraction)."], "notes_on_the_results": {"notes": ["The crystal's relaxation moved far from the starting structure.", "The crystal's relaxation began in space group P6_1 with 30 atoms in the primitive cell, and ended within 0.03 Å of the higher symmetry of space group P6_122.", "Through its 4 S, Ga shares an edge with 1 Ga, and corners with 5 Ga (Ga–S–Ga 103 to 117°).", "The crystal lies 29 meV per atom above another structure of this formula, a measured one (COD 8101056) in space group Cc. That structure has a formation energy of −0.813 eV per atom and 22.0 Å³ per atom, and is listed with 10 atoms in its primitive cell. On its own mesh of k-points, that structure's gap is 2.3 eV in r²SCAN.", "No moments survive from a start with parallel spins.", "The band gap is direct, at Γ."]}, "run_times": {"relaxation_and_ground_state": ["The learned potential PET-MAD, first guess at the structure, which DFT may not use (30 atoms): 11 s on 4 vCPUs (AMD EPYC).", "r²SCAN single point (30 atoms, 32 k-points, spin-polarised): 15 s on 16 vCPUs (AMD EPYC).", "r²SCAN relaxation, 3 runs (30 atoms): from 14 s (72 k-points, 2 steps) to 26 s (32 k-points, 9 steps) on 16 vCPUs (AMD EPYC), summing to 58 s.", "r²SCAN single point with band energies, 2 runs (30 atoms, 32 k-points): 12 s (bands at 11 k-points) and 29 s (bands at 40 k-points) on 16 vCPUs (AMD EPYC).", "Together these used 31 vCPU-minutes."]}}